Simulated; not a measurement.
{"formula": "K2InGaBr4", "space_group": "P2/m", "property": "relaxed structure and formation energy", "method": {"name": "r²SCAN+rVV10", "program": "dft"}, "notes": ["A learned potential took the relaxation's first steps, and DFT finished it. No distortion of lower symmetry was looked for, except any that an order of spins or orbitals brings, so the crystal may be unstable against one.", "The hull is built from a list of measured and predicted phases of these elements, in the same method. Most of those were relaxed by a learned potential and then loosely by DFT, which in a few left the potential's cell as it was.", "A label such as K1 counts that element's sites, in the structure's order.", "The formation energy is relative to bcc K, fcc In, α-Ga and solid Br₂.", "Our list of phases has no other structure of this formula, so none was compared.", "The gap of a halide in r²SCAN+rVV10 is typically 25 to 35% too narrow, by our tests."], "structure": {"cell": {"a": 7.939, "b": 4.575, "c": 7.953, "beta": 109.35}, "sites": [["K", "1a", 0, 0, 0], ["K", "1f", 0, 0.5, 0.5], ["In", "1e", 0.5, 0.5, 0], ["Ga", "1g", 0.5, 0, 0.5], ["Br", "2m", 0.2498, 0, 0.7418], ["Br", "2n", 0.2554, 0.5, 0.2594]], "relaxed_in": "r²SCAN+rVV10", "before_relaxation": {"source": "a calculated one from the Alexandria database", "space_group": "P2/m", "cell": {"a": 8.084, "b": 4.683, "c": 8.125, "beta": 109.51}, "sites": [["K", "1a", 0, 0, 0], ["K", "1f", 0, 0.5, 0.5], ["In", "1e", 0.5, 0.5, 0], ["Ga", "1g", 0.5, 0, 0.5], ["Br", "2m", 0.2519, 0, 0.7431], ["Br", "2n", 0.2579, 0.5, 0.2602]]}}, "values": {"formation_energy_eV_per_atom": -1.256, "energy_above_hull_meV_per_atom": 103, "cohesive_energy_eV_per_atom": 2.94, "band_gap_eV": 2.79, "gap_is_direct": false, "least_direct_gap_eV": 2.83, "density_g_per_cm3": 3.55, "volume_Å3_per_atom": 34.07, "magnetic_order": "none", "dimensions_of_bonding": 3, "is_polar": false, "nearest_neighbours_Å": {"Ga–Br": 3.19, "K–Br": 3.21, "In–Br": 3.27}, "neighbours": {"K1": "6 Br at 3.29 Å [KBr₆ octahedron]", "K2": "6 Br (4 at 3.21 and 2 at 3.22 Å) [KBr₆ octahedron]", "In": "6 Br at 3.27 Å [InBr₆ octahedron]", "Ga": "6 Br at 3.19 Å [GaBr₆ octahedron]", "Br1": "1 Ga at 3.19 Å, 3 K (2 at 3.21 and 1 at 3.29 Å) and 2 In at 3.27 Å", "Br2": "2 Ga at 3.19 Å, 3 K (1 at 3.22 and 2 at 3.29 Å) and 1 In at 3.27 Å"}, "lowest_mixture_of_other_formulas": [{"formula": "KInBr3", "space_group": "P-3", "share_of_atoms": 0.625, "formation_energy_eV_per_atom": -1.383, "structure_is_from": "the Materials Project"}, {"formula": "KBr", "space_group": "Fm-3m", "share_of_atoms": 0.25, "formation_energy_eV_per_atom": -1.979, "structure_is_from": "the Materials Project"}, {"formula": "Ga", "share_of_atoms": 0.125}], "energy_above_that_mixture_meV_per_atom": 103}, "notes_on_the_results": {"notes": ["Through its 6 Br, In shares edges with 2 In and 4 Ga. Through its 6 Br, Ga shares edges with 4 In and 2 Ga. That count leaves out K.", "No moments survive from a start with parallel spins.", "The band gap is indirect, from the zone-boundary point k = (0, 0, 0.5) to the zone-boundary point k = (0.5, 0, 0). The least direct gap lies at the zone-boundary point k = (0.5, 0, 0). Here k is in the reciprocal axes of the conventional cell."], "on_the_method": {"known_error": "On compounds with a large volume per atom in our tests, it missed measured formation enthalpies by 0.06 eV per atom and volumes by 1.7% on average. Its competing phases and elements may have used any of our builds. Put on one zero, their energies agreed within 0.13 meV per atom in nine of ten, but about one magnetic run in fifty ended in another state."}}, "run_times": {"relaxation_and_ground_state": ["The learned potential PET-MAD, first guess at the structure, which DFT may not use (8 atoms): 11 s on 4 vCPUs (AMD EPYC).", "r²SCAN+rVV10 single point (8 atoms, 32 k-points, spin-polarised): 15 s on 4 vCPUs (Intel Xeon).", "r²SCAN+rVV10 relaxation (8 atoms, 32 k-points, 5 steps): 24 s on 4 vCPUs (Intel Xeon).", "r²SCAN+rVV10 relaxation (8 atoms, 128 k-points, 2 steps): 9 s on 16 vCPUs (Intel Xeon).", "r²SCAN+rVV10 single point with band energies (8 atoms, 32 k-points, bands at 102 k-points): 9 s on 16 vCPUs (Intel Xeon).", "r²SCAN+rVV10 single point with band energies (8 atoms, 32 k-points, bands at 51 k-points): 23 s on 4 vCPUs (Intel Xeon).", "Together these used 9.7 vCPU-minutes."]}}